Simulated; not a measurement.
{"formula": "Hg2ZnTe3", "space_group": "Cc", "property": "lattice thermal conductivity", "of": {"temperature_K": 300}, "method": {"name": "the phonons' Boltzmann equation with three-phonon, four-phonon and isotope scattering, and wave-like tunnelling between branches, on forces from r²SCAN+rVV10", "program": "The DFT code, phono3py 4.13 and FourPhonon 1.3, with our own scripts for the force constants", "known_error": "In our test of r²SCAN near 300 K on 7 crystals with such strongly damped phonons, it was typically a factor of 1.4 from the measured value, and mostly too low."}, "notes": ["Hg and Zn are ordered here on sites with like surroundings, over which a real sample may mix them at random. The conductivity is the ordered model's. Scattering by disorder is left out, so the disordered alloy's may be several times lower, above all where it mixes unlike masses.", "The conductivity is a mean over directions, for the perfect lattice as it is at 0 K, whether or not that survives to this temperature.", "The force constants were fitted to the forces in 142 randomly displaced supercells, without the long-range forces of Born charges, for which the crystal's gap in r²SCAN+rVV10 is too narrow.", "The strongest bonds set the cubic forces' share, which says little of a loosely held atom.", "The carriers' medians are weighted by the heat that each mode carries, and that of the free path needn't be the product of the other two. These medians follow whichever modes still carry the heat, so more scattering can raise them.", "Branches are counted from the lowest at each wavevector.", "The phonons' mesh has 810 wavevectors, and a listed mode's share of the heat is that of all its equivalent wavevectors together. The modes nearest Γ also stand for the longer waves that the mesh misses, so their shares, and those of the lowest frequencies, depend on the mesh. The four-phonon rates are sampled at random, so the lifetime and share of a mode that is scattered mostly that way can be far off.", "Tunnelling between branches is in the conductivity, and is left out of the shares of the heat and of the medians.", "An element's sites are numbered in the order in which the structure lists them.", "Wavevectors q are in the reciprocal axes of the conventional cell.", "The values leave out spin–orbit coupling.", "The remaining notes are on the crystal's structure and ground state.", "With spin–orbit coupling a gap in r²SCAN+rVV10 is usually too narrow, so it needn't be nearer the real one than the gap without."], "caution": "Some of these results are doubtful; see the notes after them.", "structure": {"cell": {"a": 7.79, "b": 13.539, "c": 7.785, "beta": 109.25}, "sites": [["Hg", "4a", 0, 0.0847, 0], ["Hg", "4a", 0.0037, 0.2551, 0.4996], ["Zn", "4a", 0.0009, 0.42, 0.9984], ["Te", "4a", 0.1163, 0.4261, 0.3588], ["Te", "4a", 0.1212, 0.2603, 0.8824], ["Te", "4a", 0.1428, 0.0846, 0.3833]], "relaxed_in": "r²SCAN+rVV10", "starting_structure": "a calculated one from the Alexandria database"}, "values": {"conductivity_W_per_m_K": 0.6, "conductivity_by_axis_W_per_m_K": {"a": 0.65, "b": 0.5, "c": 0.65}, "isotopically_pure_conductivity_W_per_m_K": 0.6, "conductivity_in_100_nm_grains_W_per_m_K": 0.43, "conductivity_by_axis_within_one_100_nm_grain_W_per_m_K": {"a": 0.43, "b": 0.37, "c": 0.48}, "frequency_below_which_heat_is_carried_in_100_nm_grains_cm-1": {"50%": 23, "90%": 72}, "percent_of_heat_by_the_lowest_three_branches_in_100_nm_grains": 48, "lattice_thermal_diffusivity_mm2_per_s": 0.48, "isochoric_heat_capacity_MJ_per_m3_K": 1.25, "heat_carriers": {"median_free_path_nm": 34, "median_speed_km_per_s": 1.4, "median_lifetime_ps": 28, "percent_of_heat_capacity_that_carries_half_the_heat": 0.34}, "frequency_below_which_heat_is_carried_cm-1": {"50%": 15, "90%": 67}, "percent_of_heat_by_frequency_cm-1": {"0 to 10": 32, "10 to 20": 31, "20 to 30": 7, "30 to 40": 5, "40 to 50": 3, "50 to 60": 5, "60 to 70": 9, "70 to 80": 4, "over 80": 4}, "percent_of_heat_by_branch": {"1": 31, "2": 29, "3": 4, "4": 1, "5": 1, "6": 1, "7 to 36": 33}, "modes_that_carry_the_most_heat": [{"branch": 2, "at": "q = (1/9, 0, 0)", "equivalent_wavevectors": 2, "frequency_cm-1": 7, "speed_km_per_s": 1.4, "lifetime_ps": 210, "percent_of_heat": 4.1}, {"branch": 2, "at": "q = (0, 1/5, 0)", "equivalent_wavevectors": 2, "frequency_cm-1": 8, "speed_km_per_s": 1.6, "lifetime_ps": 140, "percent_of_heat": 3.5}, {"branch": 1, "at": "q = (0, 1/5, 1/9)", "equivalent_wavevectors": 4, "frequency_cm-1": 9, "speed_km_per_s": 1.6, "lifetime_ps": 83, "percent_of_heat": 3.5}, {"branch": 1, "at": "q = (1/9, 0, 0)", "equivalent_wavevectors": 2, "frequency_cm-1": 7, "speed_km_per_s": 1.4, "lifetime_ps": 170, "percent_of_heat": 3.3}, {"branch": 1, "at": "q = (1/9, 1/5, 0)", "equivalent_wavevectors": 4, "frequency_cm-1": 10, "speed_km_per_s": 1.6, "lifetime_ps": 80, "percent_of_heat": 3.2}, {"branch": 2, "at": "q = (1/9, 0, −1/9)", "equivalent_wavevectors": 2, "frequency_cm-1": 10, "speed_km_per_s": 1.6, "lifetime_ps": 130, "percent_of_heat": 3.1}, {"branch": 2, "at": "q = (0, 0, 1/9)", "equivalent_wavevectors": 2, "frequency_cm-1": 7, "speed_km_per_s": 1.3, "lifetime_ps": 170, "percent_of_heat": 2.9}, {"branch": 2, "at": "q = (1/9, 1/5, 0)", "equivalent_wavevectors": 4, "frequency_cm-1": 11, "speed_km_per_s": 1.5, "lifetime_ps": 76, "percent_of_heat": 2.7}], "heat_capacity_weighted_anharmonic_linewidth_percent_of_frequency": 6.3, "that_linewidth_without_four_phonon_scattering_percent": 4.1, "cubic_forces_at_classical_thermal_displacements_percent_of_harmonic": 25, "four_phonon_percent_of_heat_carrying_phonons_scattering": 34, "tunnelling_percent_of_conductivity": 16}, "ground_state": {"method": "r²SCAN+rVV10", "program": "dft", "energy_above_hull_meV_per_atom": 5, "magnetic_order": "none"}, "notes_on_the_results": {"notes": ["The conductivity would be 78% higher without four-phonon scattering, and unchanged in the relaxation-time approximation. The rise without four-phonon scattering is more than those collisions' share suggests, partly since it rests on modes with little other scattering, which are sampled coarsely.", "Our own correction for the longest sound waves, which phono3py's mesh samples poorly, gives 14% of the conductivity.", "The grains' walls are taken to scatter every phonon. The conductivity in grains includes 0.10 W/(m K) of tunnelling, which was calculated again with the walls' scattering added to the modes' widths. The values by axis within one grain include tunnelling.", "Tunnelling isn't calculated again for the mean values without four-phonon scattering and with one isotope of each element, but is held at 0.10 W/(m K).", "By the fitted force constants, the lowest optical mode at Γ is 19 cm⁻¹, moving the atoms mostly along a, with 70% of its kinetic energy on Hg (36% on Hg1 and 34% on Hg2) and 28% on Te (14% on Te1); and the lowest mode of the waves that double the cell, at q = (1/2, 1/2, 1/2), is 17 cm⁻¹, with 75% of its kinetic energy on Hg (52% on Hg1 and 23% on Hg2) and 25% on Te (11% on Te3). Under 40 cm⁻¹ the fit can be off by tens of cm⁻¹, and can hide a weak instability. A mode can be low because its atoms are heavy, so these shares needn't show which atom is held most loosely.", "At 300 K its phonons are strongly damped. Heat then also shifts their frequencies, which is left out, and can change the value by a third or more.", "A separate calculation of its harmonic spectrum, by frozen waves, found no imaginary mode at its own wavevectors.", "The remaining notes are on the crystal's structure and ground state.", "In r²SCAN+rVV10, a gap as narrow as this crystal's is often half the real one, or less."]}, "run_times": {"this_property": ["Drawing of randomly displaced supercells: 2 s on 4 vCPUs (Intel Xeon).", "r²SCAN+rVV10 single point, 146 runs: from 22 s (36 atoms, 16 k-points) to 2.3 min (60 atoms, 18 k-points) on 16 vCPUs, summing to 2.1 h.", "phono3py and FourPhonon, phonon Boltzmann transport with three-phonon scattering and randomly sampled four-phonon processes, after a fit of force constants to given forces (12 atoms, 810 three-phonon q-points): 7.4 min on 16 vCPUs (Intel Xeon).", "Together these used 35 vCPU-hours."]}}